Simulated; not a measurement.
{"property": "capture of carriers at a defect's level", "host": "α-quartz SiO₂", "formula": "SiO2", "space_group": "P3_221", "defect": "Zr on a site of Si next to an interstitial Cu", "symbol": "Zr_Si–Cu_i", "level": "(0/-1)", "method": "Every value is calculated by DFT, and not measured, in our plane-wave PAW DFT code. Each is under its method's name: the screened hybrid HSE06; DD-r²SCAN, which is r²SCAN with a share of 1/ε∞ = 0.417 of unscreened exact exchange; the middle-range hybrid HISS; or plain r²SCAN, whose gap is too narrow. The cell has 144 sites, on r²SCAN's lattice, with one mean-value k-point and smooth cutoffs centred on 510 eV (HSE06 and HISS) and 540 eV (DD-r²SCAN and r²SCAN). Each charge's start came from a search of many sites, shapes and spins in r²SCAN and HSE06, on an earlier build. HSE06 relaxed those starts. To find two states that a downhill path joins, one charge's structure is then given the other charge and relaxed. Each method relaxed both states at those spins, and followed each along the line through the minima, with closed shells kept unpolarised. Lower electronic states were searched for at both minima's structures, and not at the other points. The points take a looser SCF tolerance than the default, which moved a test's energy by under 0.2 meV. Where the carrier leaves its orbital on the defect, the difference of the two curves is extended as a straight line. Levels have Kumagai and Oba's correction (Phys. Rev. B 89, 195205), and count from that method's own band edges. The ions beyond the cell are added, as a second vibration that a point charge displaces, to the relaxation energies, Huang–Rhys factors, light, barriers and cross-sections. Cross-sections follow Alkauskas, Yan and Van de Walle (Phys. Rev. B 90, 075202), on each method's anharmonic curves. All take HSE06's electron–phonon coupling with the bands within 26 meV of the edge, uncorrected for the cell's charge, and a point charge's Sommerfeld factor at HSE06's harmonic mean mass. That analysis is by our own code. There is no spin–orbit coupling, dispersion term, vibrational entropy or narrowing of the gap by vibrations.", "lab_check": {"result": "This kind missed most of the marks that were set before it was compared with measurements. Only its levels passed. The figures are HSE06's, mostly for Si, Ge and GaN, and no gate oxide or silicon nitride was checked.", "levels": "Passed in HSE06 and DD-r²SCAN, and missed in the other two. 55 of 57 were found, and missed by 0.13 eV on average (10% of the gap), and by up to 0.67. DD-r²SCAN's missed by 0.13, HISS's by 0.18 and r²SCAN's by 0.28. Differences within a host missed by 0.14 eV, which is 90% of their mean size, though those over 0.2 eV had the right sign in 93% of pairs. The only three in oxides (Ga₂O₃ and ZnO) were all about 0.4 eV too shallow (34 to 71% of their depth). HSE06's gaps of GaN and AlN are 8% too narrow, and the other hybrids' 5 to 16% too wide. Oxides' gaps may be further off.", "relaxation_energies": "Missed. 20 were too large by 0.17 eV on average (53% of the measured mean), as an offset and not a factor, and the other hybrids' were larger still. In GaN about 0.07 eV of that comes from how the measured ones are defined. Changes within a host were good to 28%, and those over 0.1 eV had the right sign in 96% of pairs. Ten phonon energies were 37% too low, largely as they leave out the ions beyond the cell.", "light": "Missed. All 16 energies were too low, by 0.45 eV on average (17%; DD-r²SCAN's missed by 12% and HISS's by 11%) and by up to 1.3 in ZnO, though changes over 0.2 eV within a host all had the right sign. Ten widths in GaN were within 11% on average, but their order was unreliable.", "cross_sections": "Missed badly. 30 of 44 got a value. The 16 that release under three times their relaxation energy were off by a median factor of 10, and by up to 10⁵. The other 14 were off by a median factor of about 6,000, and by up to 10¹⁰ or more, nearly all too low, as were all 7 at attractive centres.", "barriers": "Missed. The cross-sections' own had a value for only 11, which missed by 0.02 eV on average, or as much as their size. Of the 16 classical barriers on the curves, 8 were under 0.1 eV, and the rest were 0.12 to 2.3 eV. So a high barrier or a small cross-section here doesn't show that the real capture is slow."}, "known_error": "A random sample, of 69 levels of 25 defects, was repeated in HSE06 in a cell about twice as large, at one k-point. In gaps over 2 eV the levels moved by 0.3% of the gap on average, the relaxation energies by 1.5% of their mean and the barriers by 5% of theirs. In narrower gaps those were 1.3%, 7% and 27%, the last mostly in a few cases. Cross-sections typically moved under twofold, but at worst by over 10⁵ (in Ge). By the later, fuller set of those repeats, about one in nine distances between the minima, and one in seven Huang–Rhys factors, moved by 10% or more. Searching 26 crossings in all coordinates changed their barriers by about 20% of their mean, and lowered 5 by over 0.1 eV. In a small cell, VASP's HSE06 repeated 172 sums of the two relaxation energies to 0.3% of their mean in the wider gaps, and to 0.5% in the narrower. In one more it ended in another electronic state, and was 55% higher. A barrier that rests on an extended curve is rough. Searching 61 defects again, with three times the random moves, found a lower state at 7 of their 183 stable charges (4%).", "definitions": "Q is the mass-weighted distance along the straight line from the higher charge's minimum (x = 0) to the lower's (x = 1). A charge's relaxation energy is its energy at the other's structure above its own minimum. Its phonon energy is from the cell's curvature along Q about that minimum, and its Huang–Rhys factor counts the phonons in its relaxation. A barrier on the curves is the least classical energy at which the two states meet, with the carrier at its band's edge. Tunnelling or a crossing off the line can make a real activation energy far lower, and a repulsive centre's field adds to it. Marcus's is (released − λ)²/4λ, for the mean relaxation energy λ, where the two are within twofold. A capture is inverted if it releases more than the final charge's relaxation energy. Light's energies are vertical ones, between the level and that band's edge. They're given where they lie in the gap and both charges keep the carrier on the defect, and don't show that it glows. A width is at half height, for a Gaussian. It takes one vibration along the line for all those in the cell, and so is narrower than they would give wherever soft and stiff ones both take part. A cross-section is for direct capture by many phonons alone, into one final structure, and is the coefficient over √(3kT/m), with the density-of-states mass. It leaves out capture through excited or hydrogen-like states, other vibrations, Auger capture and light, so a real one can be far larger. The carrier is taken to be in its band, though many oxides trap holes by themselves. A host's atom between the sites, with an empty site beside it, has sometimes just swung aside by about 1 Å, with its bonds whole. A small v is a vacancy.", "notes_with_values_in_HSE06_unless_they_name_another_method": ["Some of these results are doubtful; see the notes after them."], "band_gap_eV": {"HSE06": 7.82, "DD-r²SCAN": 10.58, "HISS": 8.97, "r²SCAN": 6.61}, "level_above_valence_band_eV": {"HSE06": 3.99, "DD-r²SCAN": 5.79, "HISS": 4.74, "r²SCAN": 3.16}, "distance_between_the_minima_u½Å": {"HSE06": 3.47, "DD-r²SCAN": 3.26, "HISS": 3.45, "r²SCAN": 3.6}, "longest_move_of_an_atom_Å": {"HSE06": 0.3, "DD-r²SCAN": 0.25, "HISS": 0.29, "r²SCAN": 0.32}, "part_of_each_relaxation_energy_from_ions_beyond_the_cell_eV": 0.33, "states": [{"charge": 0, "net_spin_μB": 1, "structure_in_HSE06": "One Si lies between the sites, with 4 O at 1.56 to 1.68 Å. One O lies between the sites, with 1 Si at 1.56 Å and 1 Zr at 2.07 Å. One Cu lies between the sites, with 3 O at 2.06 to 2.58 Å and 1 Si at 2.35 Å. One Zr lies on a 4-fold site of Si, with 5 O at 1.95 to 2.07 Å. A 4-fold site of Si is empty, 1.02 Å from the Si, 2.57 Å from the O and 1.94 Å from the Cu. A 2-fold site of O is empty, 2.61 Å from the Si, 4.13 Å from the O and 1.36 Å from the Cu. The two empty sites are 1.61 Å apart.", "relaxation_energy_eV": {"HSE06": 1.13, "DD-r²SCAN": 1.18, "HISS": 1.22, "r²SCAN": 1.07}, "phonon_energy_meV": {"HSE06": 25, "DD-r²SCAN": 27, "HISS": 26, "r²SCAN": 24}, "Huang_Rhys_factor": {"HSE06": 35.0, "DD-r²SCAN": 35.0, "HISS": 37.0, "r²SCAN": 33.0}}, {"charge": -1, "net_spin_μB": 0, "structure_in_HSE06": "One Si lies between the sites, with 4 O at 1.56 to 1.67 Å. One O lies between the sites, with 1 Si at 1.56 Å and 1 Zr at 2.05 Å. One Cu lies between the sites, with 3 O at 2.07 to 2.67 Å and 1 Si at 2.20 Å. One Zr lies on a 4-fold site of Si, with 5 O at 1.95 to 2.05 Å. A 4-fold site of Si is empty, 1.04 Å from the Si, 2.60 Å from the O and 1.74 Å from the Cu. A 2-fold site of O is empty, 2.63 Å from the Si, 4.17 Å from the O and 1.11 Å from the Cu. The two empty sites are 1.61 Å apart.", "relaxation_energy_eV": {"HSE06": 1.23, "DD-r²SCAN": 1.37, "HISS": 1.35, "r²SCAN": 1.17}, "phonon_energy_meV": {"HSE06": 25, "DD-r²SCAN": 29, "HISS": 27, "r²SCAN": 23}, "Huang_Rhys_factor": {"HSE06": 38.0, "DD-r²SCAN": 38.0, "HISS": 40.0, "r²SCAN": 39.0}}], "electron_capture": {"reaction": "Zr_Si–Cu_i(0) + e⁻ → Zr_Si–Cu_i(-1)", "centre": "neutral", "energy_released_eV": {"HSE06": 3.83, "DD-r²SCAN": 4.79, "HISS": 4.23, "r²SCAN": 3.45}, "Marcus's_barrier_eV": {"HSE06": 1.49, "DD-r²SCAN": 2.41, "HISS": 1.7, "r²SCAN": 1.2}, "emitted_light_eV": {"HSE06": 2.6, "DD-r²SCAN": 3.42, "HISS": 2.89, "r²SCAN": 2.27}, "its_width_at_0_K_eV": {"HSE06": 0.59, "DD-r²SCAN": 0.63, "HISS": 0.62, "r²SCAN": 0.58}, "absorbed_light_that_frees_the_carrier_eV": {"HSE06": 4.96, "DD-r²SCAN": 5.97, "HISS": 5.45, "r²SCAN": 4.52}, "doubts_on_the_cross_section": "In HSE06 the capture releases over three times its relaxation energy, where one vibration gives far too little, and other routes usually take over.", "direct_multiphonon_cross_section_at_300_K_cm²": {"HSE06": "under 1e-24", "DD-r²SCAN": "under 1e-24", "HISS": "under 1e-24", "r²SCAN": 1.6e-23}, "in_HSE06": {"coupling_eV_per_u½Å": 0.019, "coupling_taken_at": "Zr_Si–Cu_i(-1)", "Sommerfeld_factor_at_300_K": 1.0}}, "hole_capture": {"reaction": "Zr_Si–Cu_i(-1) + h⁺ → Zr_Si–Cu_i(0)", "centre": "attractive", "energy_released_eV": {"HSE06": 3.99, "DD-r²SCAN": 5.79, "HISS": 4.74, "r²SCAN": 3.16}, "barrier_rests_on_an_extended_curve_in": "HSE06", "barrier_on_the_curves_eV": {"HSE06": "over 2.5", "DD-r²SCAN": "over 2.5", "HISS": "over 2.5"}, "Marcus's_barrier_eV": {"HSE06": 1.68, "DD-r²SCAN": "over 2.5", "HISS": 2.33, "r²SCAN": 0.93}, "emitted_light_eV": {"HSE06": 2.87, "DD-r²SCAN": 4.61, "HISS": 3.52, "r²SCAN": 2.09}, "its_width_at_0_K_eV": {"HSE06": 0.56, "DD-r²SCAN": 0.58, "HISS": 0.58, "r²SCAN": 0.55}, "absorbed_light_that_frees_the_carrier_eV": {"HSE06": 5.22, "DD-r²SCAN": 7.16, "HISS": 6.09, "r²SCAN": 4.33}, "doubts_on_the_cross_section": "In HSE06 the capture releases over three times its relaxation energy, where one vibration gives far too little, and other routes usually take over. An attractive centre often captures much faster through its hydrogen-like states.", "direct_multiphonon_cross_section_at_300_K_cm²": {"HSE06": "under 1e-24", "DD-r²SCAN": "under 1e-24", "HISS": "under 1e-24", "r²SCAN": 7.5e-22}, "in_HSE06": {"coupling_eV_per_u½Å": 0.0053, "coupling_taken_at": "Zr_Si–Cu_i(0)", "Sommerfeld_factor_at_300_K": 63.0}}, "agreement_between_methods": {"the_level_lies": {"in the gap's upper half": "HSE06, DD-r²SCAN and HISS", "in the gap's lower half": "r²SCAN"}, "the_lower_barrier_on_the_curves_is": {"the electron's": "HSE06, DD-r²SCAN, HISS and r²SCAN"}, "the_electron's_capture_is": {"inverted": "HSE06, DD-r²SCAN, HISS and r²SCAN"}, "the_hole's_capture_is": {"inverted": "HSE06, DD-r²SCAN, HISS and r²SCAN"}, "range_of_λ_among_the_hybrids_as_percent_of_its_mean": 8}, "atoms_in_HSE06": {"orbital_that_takes_the_carrier": "By Löwdin's projections at x = 0.5 and one k-point, which can make like atoms differ, it has 45% on Cu1 (mostly d), 30% on Si2 (mostly p) and 5% on O12 (mostly p), and 1% on the half of the atoms that is furthest from the defect.", "bonds_and_near_distances_that_change_most_Å_from_0_to_-1": ["O9–Cu1 2.202 → 2.628", "Si2–Cu1 2.346 → 2.202", "Si2–O11 1.612 → 1.669", "Si2–O10 1.613 → 1.665", "Si2–O12 1.625 → 1.668", "O9–Si3 1.657 → 1.625"], "columns": "atom | place at x = 0, in Å from the defect's middle | move to x = 1, in Å | moments at x = 0 and 1, in μB | Bader charges likewise", "nearest_atoms": ["O1 | 1.54 -0.80 -0.76 | 0.00 -0.09 0.03 | 0.00 0.00 | -1.57 -1.56", "Zr1 | 1.36 -1.50 -2.71 | 0.00 0.00 0.01 | 0.00 0.00 | 2.75 2.74", "Cu1 | -2.08 0.54 1.20 | 0.19 0.19 -0.14 | 0.43 0.00 | 0.57 0.23", "Si1 | 0.53 -0.12 0.20 | -0.01 -0.04 0.00 | 0.01 0.00 | 3.32 3.32", "Si2 | -1.34 2.37 2.46 | -0.05 0.01 -0.04 | 0.28 0.00 | 2.70 2.35", "O2 | 0.44 1.46 -0.11 | 0.06 -0.06 -0.09 | 0.02 0.00 | -1.68 -1.69", "O3 | -1.01 -0.71 -0.04 | 0.01 -0.07 -0.01 | 0.02 0.00 | -1.64 -1.66", "O4 | 0.79 -0.30 1.80 | 0.06 -0.01 -0.01 | 0.01 0.00 | -1.67 -1.68", "O5 | 0.59 0.09 -3.53 | -0.03 0.01 0.04 | 0.00 0.00 | -1.52 -1.52", "O6 | 3.34 -1.52 -2.47 | 0.00 0.01 0.00 | 0.00 0.00 | -1.52 -1.53", "O7 | 1.38 -2.72 -4.28 | 0.00 0.04 -0.01 | 0.00 0.00 | -1.53 -1.53", "O8 | -0.15 -2.50 -1.87 | 0.00 -0.04 -0.04 | 0.00 0.00 | -1.52 -1.53", "O9 | -4.03 -0.29 1.79 | -0.13 -0.05 0.04 | 0.01 0.00 | -1.65 -1.68", "O10 | 0.19 2.59 2.93 | -0.02 0.08 0.01 | 0.03 0.00 | -1.66 -1.67", "O11 | -1.82 3.73 1.74 | 0.00 0.17 0.14 | 0.06 0.00 | -1.67 -1.68", "O12 | -2.20 1.98 3.78 | 0.05 0.17 0.10 | 0.07 0.00 | -1.66 -1.69", "Si3 | -5.08 0.36 0.70 | -0.02 -0.01 0.01 | 0.00 0.00 | 3.35 3.35"]}, "curves_in_HSE06": {"columns": "x | Q in u½Å | the cell's energy in eV above its own minimum, of Zr_Si–Cu_i(0) | of Zr_Si–Cu_i(-1). Brackets mark a point that the curve leaves out, as one charge's electrons are changing their state there or before it, and a dash one that wasn't obtained.", "points": ["-1.38 | -4.81 | 2.685 | 5.847", "-1.10 | -3.80 | 1.463 | 4.225", "-0.77 | -2.68 | 0.643 | 2.894", "-0.41 | -1.41 | 0.160 | 1.784", "0.00 | 0.00 | 0.000 | 0.898", "0.25 | 0.87 | 0.054 | 0.506", "0.50 | 1.74 | 0.209 | 0.226", "0.75 | 2.60 | 0.458 | 0.056", "1.00 | 3.47 | 0.797 | 0.000", "1.39 | 4.84 | 1.507 | 0.141", "1.81 | 6.29 | 2.495 | 0.597", "2.25 | 7.81 | 3.753 | 1.392", "2.72 | 9.44 | (5.291) | 2.584"]}, "repeats": {"HSE06_in_72_sites_at_one_k_point": {"note": "An atom ended 0.4 Å from its start.", "level_above_valence_band_eV": 3.99, "distance_u½Å": 3.29, "relaxation_energies_eV": [1.11, 1.17], "barriers_eV": {"electron": 1.69, "hole": 2.44}, "sum_of_that_cell's_own_two_relaxation_energies_at_those_structures_eV": {"HSE06 in our DFT code": 1.446, "HSE06 in VASP 6.6.1, at 600 eV": 1.455}}}, "host_crystal": {"primitive_cell_Å": ["4.9192 0.0000 0.0000", "-2.4596 4.2602 0.0000", "0.0000 0.0000 5.4160"], "supercell_matrix": [[-2, 1, 0], [-2, -3, 0], [2, 1, 2]], "nearest_image_Å": 13, "means_over_directions_in_r²SCAN": {"optical_permittivity": 2.4, "static_permittivity": 4.5, "mean_longitudinal_optical_phonon_meV": 124}, "masses_of_one_band_and_valley_in_HSE06": {"electron": {"density_of_states": 0.49, "harmonic_mean": 0.49}, "hole": {"density_of_states": 4.2, "harmonic_mean": 3.0}}}, "notes_on_the_results": {"notes_with_values_in_HSE06_unless_they_name_another_method": ["This Zr_Si–Cu_i(0) lies 1.06 eV above the lowest that was found at that charge, and so is metastable. The level between the two charges' lowest states is at 5.06 eV from the valence band's edge.", "Zr_Si–Cu_i(0) is never the lowest charge (a negative U), by at least 0.51 eV: +1 and -1 are equal at 5.57 eV from the valence band's edge.", "A level that involves a strongly relaxed state can depend on the cell. "]}, "run_times": ["HSE06 relaxation and search for lower electronic states in our DFT code, 4 runs (145 atoms): 20 to 31 s each on one H100.", "HSE06 in our DFT code: both charges' relaxations, the points of both curves, and the searches for lower electronic states, 2 runs (73 to 145 atoms): 108 to 132 s each on one H100.", "HSE06 relaxation of the perfect supercell, and band edges in the primitive cell, in our DFT code, 2 runs (72 to 144 atoms): 14 to 15 s each on one H200.", "HSE06 electron–phonon couplings with the band edges in our DFT code (145 atoms): 113 s on one H100.", "DD-r²SCAN in our DFT code: both charges' relaxations, the points of both curves, and the searches for lower electronic states (145 atoms): 290 s on one H100.", "DD-r²SCAN relaxation of the perfect supercell, and band edges in the primitive cell, in our DFT code (144 atoms): 14 s on one H200.", "HISS in our DFT code: both charges' relaxations, the points of both curves, and the searches for lower electronic states (145 atoms): 236 s on one H100.", "HISS relaxation of the perfect supercell, and band edges in the primitive cell, in our DFT code (144 atoms): 24 s on one H200.", "r²SCAN in our DFT code: both charges' relaxations, the points of both curves, and the searches for lower electronic states (145 atoms): 609 s on 32 vCPUs (Intel Xeon 6975P-C).", "r²SCAN relaxation of the perfect supercell, and band edges in the primitive cell, in our DFT code (144 atoms): 10 s on 32 vCPUs (AMD EPYC)."]}